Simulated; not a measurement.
{"formula": "BiZnIn2O6", "space_group": "R3", "property": "effective masses", "method": {"name": "r²SCAN without spin–orbit coupling or phonons, as the bare bands' conductivity masses, averaged over each edge's carriers at 300 K", "program": "The DFT code and BoltzTraP2 26.3.1", "known_error": "We have no test on magnets or on bands as narrow as its holes', whose masses depend strongly on the functional, and whose real carriers often hop as small polarons."}, "notes": ["A carrier's mass is the harmonic mean over directions.", "The distance to the next band is the least at one k-point, among the states within 0.1 eV of the edge.", "The masses are averaged over magnetic domains.", "The moments are held in their order, which a real crystal may have lost at 300 K. Another order, even of nearly the same energy, can halve or double a heavy mass.", "The remaining notes are on the crystal's structure and ground state.", "The gap of an oxide of Zn, Cd, In or tetravalent Sn in r²SCAN is often half the real one.", "r²SCAN can choose the wrong magnetic order, or give one to a crystal that really has none."], "caution": "Some of these results are doubtful; see the notes after them.", "structure": {"cell": {"a": 5.526, "c": 14.569}, "sites": [["Bi", "3a", 0, 0, 0], ["Zn", "3a", 0, 0, 0.4994], ["In", "3a", 0, 0, 0.2144], ["In", "3a", 0, 0, 0.7182], ["O", "9b", 0.0053, 0.7015, 0.111], ["O", "9b", 0.0515, 0.3722, 0.2759]], "relaxed_in": "r²SCAN", "starting_structure": "a calculated one from the Alexandria database"}, "values": {"electron_mass_mₑ": 1.4, "electron_masses_by_direction_mₑ": {"in the ab plane": 1.9, "along c": 0.93}, "electron_density_of_states_mass_mₑ": 1.3, "effective_density_of_conduction_states_at_300_K_per_cm3": 3.9e+19, "distance_to_the_next_conduction_band_of_its_spin_eV": 2.61, "hole_mass_mₑ": 4.0, "hole_masses_by_direction_mₑ": {"in the ab plane": 5.1, "along c": 2.9}, "hole_density_of_states_mass_mₑ": 5.1, "effective_density_of_valence_states_at_300_K_per_cm3": 2.9e+20, "distance_to_the_next_valence_band_of_its_spin_eV": 1.47}, "ground_state": {"method": "r²SCAN", "program": "dft", "energy_above_hull_meV_per_atom": 97, "magnetic_order": "antiferromagnetic"}, "notes_on_the_results": {"notes": ["The gap of these bands, 0.11 eV, is well under HSE06's, 0.78, so their edges may be other states than the real ones, or have other shapes.", "The magnetic cell is twice as large as the crystal's primitive cell. That folds the bands, so the next band can be the same one, brought from another wavevector.", "The remaining notes are on the crystal's structure and ground state.", "By the formula's charges, its Bi has a partly filled s shell, so in the real crystal those ions may split into two valences, and have no moments. In our tests the lowest forms of BaBiO₃, SrBiO₃ and BiO₂ had two Bi sites and no moments."]}, "run_times": {"this_property": ["r²SCAN single point with band energies, 5 runs (20 atoms, 392 k-points, spin-polarised): from 80 s (bands at 101 k-points) to 2.9 min (bands at 320 k-points) on 16 vCPUs (AMD EPYC), summing to 11 min.", "BoltzTraP2, band interpolation and Boltzmann transport (20 atoms, 4 bands, 633 irreducible k-points): 6 s on 4 vCPUs (Intel Xeon).", "Together these used 2.9 vCPU-hours."]}}